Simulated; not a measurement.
{"formula": "MoPt2Cu", "space_group": "Pmmm", "property": "Bader charges", "method": {"name": "r²SCAN, with Bader's analysis of the density", "program": "our DFT code", "known_error": "In our tests on over 100 crystals, our DFT code's and VASP's mean charges of an element differed by 0.01 e in the median, and by about 0.3 e at most, in perchlorates, where our DFT code's match a calculation with all the electrons."}, "notes": ["A Bader charge is not an oxidation state: in a salt it's usually smaller, and in an alloy it also counts how the atoms share the space.", "Our own script averages the atoms' charges, and gives any maximum of the density on a bond between two like atoms of a non-metal or metalloid to those atoms.", "Electrons between the atoms, as in an electride, count as an atom's unless the density has a maximum there.", "The values leave out spin–orbit coupling."], "caution": "The crystal's structure or ground state is in some doubt; see the notes after the results.", "values": {"mean_charges_e": {"Mo": 1.01, "Pt": -0.63, "Cu": 0.26}, "mean_basin_volumes_Å3": {"Mo": 12.7, "Pt": 17.0, "Cu": 10.7}}, "structure": {"cell": {"a": 2.751, "b": 3.859, "c": 5.418}, "sites": [["Mo", "1a", 0, 0, 0], ["Pt", "2t", 0.5, 0.5, 0.2515], ["Cu", "1c", 0, 0, 0.5]], "relaxed_in": "r²SCAN", "starting_structure": "a calculated one from the Alexandria database"}, "ground_state": {"method": "r²SCAN", "program": "our DFT code", "energy_above_hull_meV_per_atom": 66, "magnetic_order": "antiferromagnetic"}, "notes_on_the_results": {"notes": ["The remaining notes are on the crystal's structure and ground state.", "Only some starts reach its moments, and DFT often gives such a metal moments that the real one lacks, so this one's may not be real."]}, "run_times": {"this_property": ["Our DFT code, r²SCAN single point with Bader charges (8 atoms, 1,728 k-points, spin-polarised): 97 s on 16 vCPUs (Intel Xeon)."]}}